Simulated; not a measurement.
{"series": "Core levels of the products of the adsorption of Si2H6 on metals with adsorbed O", "what_changes": "the metal, with its usual cover of O", "about": "These values are gathered from the members' own records, and the series may have further members that aren't given here. A pair of members is compared in the methods that have both. The methods disagree on it if two put it in opposite orders, each by more than any stated margin, and it's otherwise too close to tell if one is within that margin. Signs are counted likewise. A percentage is null where the mean size is within the margin. Agreement between methods doesn't show that they're right.", "quantities": [{"quantity": "Si 2p3/2 binding energy from the Fermi level, in eV", "methods_and_checks": ["Plane-wave PAW DFT in VASP 6.6.1, as the difference of total energies with and without a core hole, corrected on a surface for the hole's periodic images. Each functional takes the same structure, which r²SCAN+rVV10 in our DFT code relaxed, mostly from a learned potential's proposal. Each element's binding energies are tied to one measured line, so the functionals' agreement on their size shows little, and it's their changes between members that test them. The runs have a frozen core, and on our test molecules r²SCAN's 2p shifts of Al, Si, P and S were on average 6 to 7% larger than all-electron PySCF's, by up to 0.6 eV, and some metals' were off by as large a share or more. A small shift whose initial- and final-state parts nearly cancel can be off by a larger one. A member with unlike atoms of an element gives the sort that its note names. Unless the quantity names an element, that atom can be of another element from one member to the next, as the one that binds comes first. Outside metals each face has its own zero, its vacuum level, so a change of binding energy between faces includes that of their potentials, and spectra wouldn't show it as it stands. Members can differ in their site and coverage, and their own records have the known errors."], "members": [{"member": "Ru(0001), with a quarter layer of O in hcp hollows (2×2)", "note": "2p3/2 of Si in SiH2, bonded to 2 H, and to O and 3 Ru of the surface; its sort is unchecked against measurements", "r²SCAN": 100.71, "RPBE": 100.69, "PBEsol": 100.69}, {"member": "Ir(111), with a quarter layer of O in fcc hollows (2×2)", "note": "2p3/2 of Si in SiH, bonded to H, and to O and 3 Ir of the surface; its sort is unchecked against measurements", "r²SCAN": 100.59, "RPBE": 100.59, "PBEsol": 100.6}], "agreement": {"margin": 0.1, "all methods": {"on_each_member's_sign": {"agree": 2, "disagree": 0}, "on_each_pair's_order": {"agree": 0, "disagree": 0, "too_close_to_tell": 1}}, "RPBE against r²SCAN": {"on_each_member's_sign": {"agree": 2, "disagree": 0}, "on_each_pair's_order": {"agree": 0, "disagree": 0, "too_close_to_tell": 1}, "mean_difference": -0.01, "mean_absolute_difference_as_percent_of_the_mean_size": 0.0, "mean_absolute_difference_in_changes_between_members_as_percent_of_their_mean_size": 16.7}, "PBEsol against r²SCAN": {"on_each_member's_sign": {"agree": 2, "disagree": 0}, "on_each_pair's_order": {"agree": 0, "disagree": 0, "too_close_to_tell": 1}, "mean_difference": -0.005, "mean_absolute_difference_as_percent_of_the_mean_size": 0.0, "mean_absolute_difference_in_changes_between_members_as_percent_of_their_mean_size": 25.0}}}, {"quantity": "shift from free Si2H6's Si bonded to 3 H and Si, in eV", "methods_and_checks": ["Plane-wave PAW DFT in VASP 6.6.1, as the difference of total energies with and without a core hole, corrected on a surface for the hole's periodic images. Each functional takes the same structure, which r²SCAN+rVV10 in our DFT code relaxed, mostly from a learned potential's proposal. Each element's binding energies are tied to one measured line, so the functionals' agreement on their size shows little, and it's their changes between members that test them. The runs have a frozen core, and on our test molecules r²SCAN's 2p shifts of Al, Si, P and S were on average 6 to 7% larger than all-electron PySCF's, by up to 0.6 eV, and some metals' were off by as large a share or more. A small shift whose initial- and final-state parts nearly cancel can be off by a larger one. A member with unlike atoms of an element gives the sort that its note names. Unless the quantity names an element, that atom can be of another element from one member to the next, as the one that binds comes first. Outside metals each face has its own zero, its vacuum level, so a change of binding energy between faces includes that of their potentials, and spectra wouldn't show it as it stands. Members can differ in their site and coverage, and their own records have the known errors."], "members": [{"member": "Ru(0001), with a quarter layer of O in hcp hollows (2×2)", "note": "2p3/2 of Si in SiH2, bonded to 2 H, and to O and 3 Ru of the surface; counted from free Si2H6's Si bonded to 3 H and Si; its sort is unchecked against measurements", "r²SCAN": -0.66, "RPBE": -0.86, "PBEsol": -0.63}, {"member": "Ir(111), with a quarter layer of O in fcc hollows (2×2)", "note": "2p3/2 of Si in SiH, bonded to H, and to O and 3 Ir of the surface; counted from free Si2H6's Si bonded to 3 H and Si; its sort is unchecked against measurements", "r²SCAN": -0.27, "RPBE": -0.52, "PBEsol": -0.29}], "agreement": {"margin": 0.1, "all methods": {"on_each_member's_sign": {"agree": 2, "disagree": 0}, "on_each_pair's_order": {"agree": 1, "disagree": 0}}, "RPBE against r²SCAN": {"on_each_member's_sign": {"agree": 2, "disagree": 0}, "on_each_pair's_order": {"agree": 1, "disagree": 0}, "mean_difference": -0.225, "mean_absolute_difference_as_percent_of_the_mean_size": 48.4, "mean_absolute_difference_in_changes_between_members_as_percent_of_their_mean_size": 12.8}, "PBEsol against r²SCAN": {"on_each_member's_sign": {"agree": 2, "disagree": 0}, "on_each_pair's_order": {"agree": 1, "disagree": 0}, "mean_difference": 0.005, "mean_absolute_difference_as_percent_of_the_mean_size": 5.4, "mean_absolute_difference_in_changes_between_members_as_percent_of_their_mean_size": 12.8}}}, {"quantity": "shift from the substrate's own line, of a surface atom that the species has changed, in eV", "methods_and_checks": ["Plane-wave PAW DFT in VASP 6.6.1, as the difference of total energies with and without a core hole, corrected on a surface for the hole's periodic images. Each functional takes the same structure, which r²SCAN+rVV10 in our DFT code relaxed, mostly from a learned potential's proposal. Each element's binding energies are tied to one measured line, so the functionals' agreement on their size shows little, and it's their changes between members that test them. The runs have a frozen core, and on our test molecules r²SCAN's 2p shifts of Al, Si, P and S were on average 6 to 7% larger than all-electron PySCF's, by up to 0.6 eV, and some metals' were off by as large a share or more. A small shift whose initial- and final-state parts nearly cancel can be off by a larger one. A member with unlike atoms of an element gives the sort that its note names. Unless the quantity names an element, that atom can be of another element from one member to the next, as the one that binds comes first. Outside metals each face has its own zero, its vacuum level, so a change of binding energy between faces includes that of their potentials, and spectra wouldn't show it as it stands. Members can differ in their site and coverage, and their own records have the known errors."], "members": [{"member": "Ru(0001), with a quarter layer of O in hcp hollows (2×2)", "note": "3d5/2 of surface Ru bonded to H and 9 Ru, and to Si of the species; its sort is unchecked against measurements", "r²SCAN": -0.26, "RPBE": -0.24, "PBEsol": -0.26}, {"member": "Ir(111), with a quarter layer of O in fcc hollows (2×2)", "note": "4f7/2 of surface Ir bonded to H and 9 Ir, and to Si of the species; its sort is unchecked against measurements", "r²SCAN": -0.07, "RPBE": -0.1, "PBEsol": -0.13}], "agreement": {"margin": 0.1, "all methods": {"on_each_member's_sign": {"agree": 1, "disagree": 0, "too_close_to_tell": 1}, "on_each_pair's_order": {"agree": 1, "disagree": 0}}, "RPBE against r²SCAN": {"on_each_member's_sign": {"agree": 1, "disagree": 0, "too_close_to_tell": 1}, "on_each_pair's_order": {"agree": 1, "disagree": 0}, "mean_difference": -0.005, "mean_absolute_difference_as_percent_of_the_mean_size": 15.2, "mean_absolute_difference_in_changes_between_members_as_percent_of_their_mean_size": 26.3}, "PBEsol against r²SCAN": {"on_each_member's_sign": {"agree": 1, "disagree": 0, "too_close_to_tell": 1}, "on_each_pair's_order": {"agree": 1, "disagree": 0}, "mean_difference": -0.03, "mean_absolute_difference_as_percent_of_the_mean_size": 18.2, "mean_absolute_difference_in_changes_between_members_as_percent_of_their_mean_size": 31.6}}}]}